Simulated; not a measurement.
{"formula": "TlPdSe", "space_group": "C2/m", "property": "relaxed structure and formation energy", "method": {"name": "r²SCAN+rVV10", "program": "our DFT code", "known_error": "On layered crystals in our tests, it missed measured formation enthalpies by 0.08 eV per atom and volumes by 1.9% on average. Its competing phases and elements may have used any of our builds. Put on one zero, their energies agreed within 0.13 meV per atom in nine of ten, but about one magnetic run in fifty ended in another state."}, "notes": ["A learned potential took the relaxation's first steps, and DFT finished it. No distortion of lower symmetry was looked for, except any that an order of spins or orbitals brings, so the crystal may be unstable against one.", "The values with spin–orbit coupling rest on a further run, with no atom moved. All the others leave it out. In our tests on six compounds, our DFT code and VASP differed by 0.01 eV per atom on average in the coupling's effect on the formation energy.", "The hull is built from a list of measured and predicted phases of these elements, in the same method. Most of those were relaxed by a learned potential and then loosely by DFT, which in a few left the potential's cell as it was.", "In our tests the cohesive energies of 22 transition metals missed by 0.4 eV per atom on average, and a compound carries its elements' errors in proportion.", "Without spin–orbit coupling, which lowers free atoms of Tl, Pb, Bi and Po, the cohesive energy is too high.", "The states at the Fermi level are averaged over about 0.1 eV.", "A label such as Pd1 counts that element's sites, in the structure's order.", "Our list of phases has no other structure of this formula, so none was compared."], "structure": {"cell": {"a": 13.131, "b": 3.699, "c": 5.933, "beta": 87.47}, "sites": [["Tl", "4i", 0.1552, 0, 0.6401], ["Pd", "2a", 0, 0, 0], ["Pd", "2d", 0, 0.5, 0.5], ["Se", "4i", 0.3943, 0, 0.8533]], "relaxed_in": "r²SCAN+rVV10", "before_relaxation": {"source": "a calculated one from the Alexandria database", "space_group": "C2/m", "cell": {"a": 13.33, "b": 3.794, "c": 6.113, "beta": 90.38}, "sites": [["Tl", "4i", 0.1544, 0, 0.6555], ["Pd", "2a", 0, 0, 0], ["Pd", "2d", 0, 0.5, 0.5], ["Se", "4i", 0.3996, 0, 0.839]]}}, "values": {"formation_energy_eV_per_atom": -0.375, "energy_above_hull_meV_per_atom": 37, "cohesive_energy_eV_per_atom": 3.54, "band_gap_eV": 0.0, "states_at_fermi_level_per_eV_per_atom": 0.12, "unenhanced_sommerfeld_coefficient_mJ_per_K2_per_mol_of_atoms": 0.28, "density_g_per_cm3": 8.99, "volume_Å3_per_atom": 23.99, "magnetic_order": "none", "formation_energy_with_spin_orbit_eV_per_atom": -0.349, "band_gap_with_spin_orbit_eV": 0.0, "states_at_fermi_level_with_spin_orbit_per_eV_per_atom": 0.15, "dimensions_of_bonding": 2, "is_polar": false, "nearest_neighbours_Å": {"Pd–Se": 2.46, "Tl–Pd": 2.89}, "neighbours": {"Tl": "3 Pd (1 at 2.89 and 2 at 2.90 Å), 5 Se (1 at 3.44, 2 at 3.55 and 2 at 3.56 Å) and 4 Tl (2 at 3.47 and 2 at 3.70 Å) [2 more Se at 4.05 Å]", "Pd1": "4 Se at 2.49 Å and 2 Tl at 2.89 Å [PdSe₄ square, angles 84 to 96°]", "Pd2": "2 Se at 2.46 Å (180° apart) and 4 Tl at 2.90 Å", "Se": "3 Pd (1 at 2.46 and 2 at 2.49 Å) and 5 Tl (1 at 3.44, 2 at 3.55 and 2 at 3.56 Å) [SePd₃ trigonal pyramid]"}, "shortest_distances_of_other_pairs_Å": {"Pd–Pd": 3.5}, "lowest_mixture_of_other_formulas": [{"formula": "Pd3Tl2Se2", "space_group": "R-3m", "share_of_atoms": 0.583, "formation_energy_eV_per_atom": -0.397, "structure_is_from": "the Materials Project"}, {"formula": "Tl2PdSe2", "space_group": "Pbam", "share_of_atoms": 0.417, "formation_energy_eV_per_atom": -0.433, "structure_is_from": "the Materials Project"}], "energy_above_that_mixture_meV_per_atom": 37}, "notes_on_the_results": {"notes": ["Through its 5 Se, Tl shares edges with 8 Tl and 2 Pd, and corners with 4 Tl (Tl–Se–Tl 159°) and 11 Pd. Through its 4 Se, Pd1 shares edges with 4 Tl and 2 Pd, and corners with 12 Tl and 4 Pd (Pd–Se–Pd 90°). Through its 2 Se, Pd2 shares corners with 10 Tl and 4 Pd (Pd–Se–Pd 90°).", "The strongest bonds, judged by their lengths, form layers, and the shortest contact between those is Tl–Se at 3.44 Å.", "The formation energy is relative to hcp Tl, fcc Pd (ferromagnetic in r²SCAN+rVV10, unlike the real metal; the moments lower that metal by about 10 meV per Pd atom) and trigonal Se.", "No lower state came from starting with parallel spins.", "It has no gap, as the valence and conduction bands overlap, by at least 0.41 eV.", "With spin–orbit coupling it has no gap, as the valence and conduction bands overlap by at least 0.48 eV. Without it there is none, as they overlap by at least 0.41 eV. The two overlaps come from different k-points, so a change in them needn't all be the coupling's."]}, "run_times": {"relaxation_and_ground_state": ["The learned potential PET-MAD, first guess at the structure, which DFT may not use (6 atoms): 12 s on 4 vCPUs (AMD EPYC).", "Our DFT code, r²SCAN+rVV10 single point, 2 runs (6 atoms): 10 s (60 k-points, spin-polarised) and 11 s (240 k-points, light settings) on 4 vCPUs (Intel Xeon).", "Our DFT code, r²SCAN+rVV10 single point, 2 runs (6 atoms, 240 k-points, spin-polarised, light settings): 7 s each on 16 vCPUs (Intel Xeon).", "Our DFT code, r²SCAN+rVV10 relaxation, 2 runs (6 atoms): 15 s (240 k-points, 9 steps) and 26 s (648 k-points, 6 steps) on 16 vCPUs (Intel Xeon).", "Our DFT code, r²SCAN+rVV10 single point with band energies, 2 runs (6 atoms, 360 k-points): 12 s (bands at 404 k-points) and 38 s (bands at 1,475 k-points) on 16 vCPUs (Intel Xeon).", "Our DFT code, r²SCAN+rVV10 single point with band energies, 2 runs (6 atoms, 360 k-points): 18 s (bands at 10 k-points) and 23 s (bands at 30 k-points) on 4 vCPUs (Intel Xeon).", "Our DFT code, r²SCAN+rVV10 single point with density of states (6 atoms, 144 k-points, 1,152-point k-mesh for the density of states): 5 s on 16 vCPUs (Intel Xeon).", "Our DFT code, r²SCAN+rVV10+SOC single point with density of states (6 atoms, 144 k-points, 1,152-point k-mesh for the density of states): 15 s on 16 vCPUs (AMD EPYC).", "Our DFT code, r²SCAN+rVV10+SOC single point with band energies (6 atoms, 144 k-points, bands at 12 k-points): 24 s on 16 vCPUs (Intel Xeon).", "Together these used 45 vCPU-minutes."]}}